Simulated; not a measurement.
{"formula": "Ba3Ga4Al2", "space_group": "C2/m", "property": "orbital make-up of the electronic states", "method": {"name": "r²SCAN, with Löwdin's projections of the states", "program": "our DFT code", "known_error": "In our tests on 61 crystals, our DFT code and VASP agreed within 0.05 eV on a centre and 1 point on a share nine times in ten, but another choice of orbitals often changes a share by 10 to 60% of itself, and typically moves a centre by 0.1 eV, or by 0.3 for an early metal's d and 0.7 for a metal's p."}, "notes": ["Our DFT code projects the states on free atoms' orbitals, made orthogonal by Löwdin's method, and our own script averages over energy, so counts and shares are approximate.", "A shell's centre is the mean energy of the middle 80% of its filled states, over all its element's atoms, and its marks are the means around their 10% and 90% points. Its count includes its share of the bonds, so a formally empty shell has one too.", "Energies are from the Fermi level, and states are counted down to −17 eV. A shell may have gaps between its marks, so its centre is a mean and needn't be a level. Weight in a distant band can pull a mark far out, and the centre too.", "Densities of states are of both spins, and are converged to about 5%, except beside narrow peaks and in dips. Those at the Fermi level are averaged over about 0.1 eV, so beside a steep edge they take in its tail.", "The rest of the states lies in shells that aren't named, such as most elements' outer s, or in no orbital, as between the atoms. Most metals' empty p shells aren't projected on, so their neighbours' counts and shares take in part of that weight.", "The empty d shell of Ba is projected on for the shares, and not for the counts.", "The d shell of Ba is wide enough to take in part of the neighbours' states, so its weight at the Fermi level can be too high.", "These states are calculated without spin–orbit coupling, which would split Ba 5p."], "values": {"filled_shells": {"Ba 5p": {"electrons_per_atom": 5.9, "centre_eV": -13.85, "lower_mark_eV": -14.3, "upper_mark_eV": -13.1}, "Ga 4s": {"electrons_per_atom": 1.2, "centre_eV": -6.12, "lower_mark_eV": -8.1, "upper_mark_eV": -2.6}, "Ga 4p": {"electrons_per_atom": 2.6, "centre_eV": -2.04, "lower_mark_eV": -6.9, "upper_mark_eV": -0.4}, "Al 3p": {"electrons_per_atom": 2.4, "centre_eV": -2.64, "lower_mark_eV": -7.8, "upper_mark_eV": -0.5}}, "states_at_the_fermi_level_per_eV_per_atom": 0.47, "mean_states_per_eV_per_atom_in_ranges_from_the_fermi_level": {"−1.5 to 0 eV": 0.62, "−0.3 to 0 eV": 0.45, "0 to 0.3 eV": 0.51, "0 to 1.5 eV": 0.43}, "shares_at_the_fermi_level_percent": {"Ba 5d": 39, "Ga 4p": 38, "Al 3p": 16, "Ga 4s": 2, "the rest": 5}, "states_at_the_fermi_level_per_eV_per_atom_of_its_element": {"Ba 5d": 0.56, "Ga 4s": 0.019, "Ga 4p": 0.41, "Al 3p": 0.33}}, "structure": {"cell": {"a": 13.027, "b": 4.395, "c": 9.533, "beta": 111.23}, "sites": [["Ba", "2a", 0, 0, 0], ["Ba", "4i", 0.3978, 0, 0.3266], ["Ga", "4i", 0.1489, 0, 0.4264], ["Ga", "4i", 0.268, 0, 0.9458], ["Al", "4i", 0.3135, 0, 0.6969]], "relaxed_in": "r²SCAN", "starting_structure": "a calculated one from the Alexandria database"}, "ground_state": {"method": "r²SCAN", "program": "our DFT code", "energy_above_hull_meV_per_atom": 32, "magnetic_order": "none"}, "notes_on_the_results": {"notes": ["Within 1.5 eV of the Fermi level the density of states, per eV and atom and averaged over about 0.1 eV, is highest (0.86) at −0.90 eV. It stays above half of that from −2.23 to −0.33 eV, which reaches beyond those 1.5 eV. Within 1.5 eV of the Fermi level it is lowest (0.29) at +1.10 eV."]}, "run_times": {"this_property": ["Our DFT code, r²SCAN single point with density of states, 2 runs (9 atoms, 324 k-points, 2,048-point k-mesh for the density of states): 48 to 59 s each on 16 vCPUs (AMD EPYC).", "Of these, the runs added for the analysis of the shells (methods run: r²SCAN) used 16 vCPU-minutes.", "Of these, the runs added for the analysis of the Fermi level (methods run: r²SCAN) used 13 vCPU-minutes.", "A calculation may also rest on runs that weren't added for it."]}}